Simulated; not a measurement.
{"formula": "FeRh4CuIn2", "space_group": "P4/mmm", "property": "vacancy", "of": {"defect": "Cu vacancy", "charge": 0}, "method": {"name": "r²SCAN supercell, relaxed in a fixed cell", "program": "dft", "known_error": "In 25 pure metals the vacancy's energy was 0.3 eV from the measured one on average and up to 1.1 eV off; no alloy or metallic compound was checked, and of magnetic compounds only two oxides, whose O vacancies were 0.3 and 0.9 eV too high."}, "notes": ["It is in a ferromagnetic supercell of 64 atoms that repeats every 10.7 Å.", "The remaining notes are on the crystal's structure and ground state.", "r²SCAN puts the magnetic metals Cr, Fe and Co too low in energy beside many of their compounds, so one that has been made can seem unstable, most of all where that element is among its competing phases.", "r²SCAN can give a metal moments that are too large, or that the real one lacks, and can choose the wrong order."], "caution": "Some of these results are doubtful; see the notes after them.", "values": {"formation_energy_with_its_atom_put_in_its_element_eV": 1.46, "the_same_with_no_atom_moved_eV": 1.52, "element_as": "fcc Cu (space group Fm-3m)", "change_of_net_moment_muB": 0.3}, "structure": {"cell": {"a": 4.365, "c": 6.199}, "sites": [["Fe", "1a", 0, 0, 0], ["Rh", "4i", 0, 0.5, 0.2475], ["Cu", "1d", 0.5, 0.5, 0.5], ["In", "1b", 0, 0, 0.5], ["In", "1c", 0.5, 0.5, 0]], "relaxed_in": "r²SCAN", "starting_structure": "a calculated one from the Open Quantum Materials Database"}, "ground_state": {"method": "r²SCAN", "program": "dft", "energy_above_hull_meV_per_atom": 24, "magnetic_order": "ferromagnetic"}, "notes_on_the_results": {"notes": ["Relaxing moves the nearest atoms: 8 Rh by 0.03 Å outwards; 6 In by 0.04 Å inwards on average.", "A learned potential (PET-OMat) gave DFT its first guess, and found no other low minimum by pushing the atoms around this vacancy.", "The crystal lies above a mixture that has elemental Cu, so Cu's chemical potential in it may be above the element's, which would raise the energy by as much."]}, "run_times": {"this_property": ["The learned potential PET-OMat, relaxations of a supercell with a vacancy (63 atoms, 1 defect position): 44 s on 16 vCPUs (AMD EPYC).", "r²SCAN relaxation in a fixed cell, 2 runs (3×3×3 k-mesh, spin-polarised, 4 steps): 58 s (63 atoms) and 71 s (64 atoms) on 16 vCPUs (AMD EPYC).", "r²SCAN single point, 3 runs (spin-polarised): from 13 s (8 atoms, 1,536 k-points) to 2.9 min (63 atoms, 192 k-points) on 16 vCPUs (AMD EPYC), summing to 4.0 min.", "r²SCAN single point (8 atoms, 216 k-points, spin-polarised): 12 s on 4 vCPUs (Intel Xeon).", "Together these used 1.8 vCPU-hours.", "Its runs, timed or not, include those on the perfect crystal, but not any shared ones behind its element's energy."]}}